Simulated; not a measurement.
{"formula": "Cd2SeS", "space_group": "P-4m2", "property": "point defect", "of": {"defect": "N on S's site"}, "method": {"name": "HSE06 supercell at one k-point, with the atoms held where r²SCAN+rVV10 left them after a search in PBEsol, and corrected for its size", "program": "VASP 6.6.1, with our DFT code for the band gap and the permittivities, and pydefect 0.10.1 for the correction", "known_error": "Only two deep acceptors' levels were checked, which were 0.06 and 0.13 eV deeper than measured; it binds localised holes less deeply than our study in r²SCAN, by up to 2 eV in the widest gaps."}, "notes": ["Charges from +3 to −1 were calculated, in a supercell of 48 atoms whose images lie 11.2 Å apart. There, at one mean-value k-point, away from Γ, VASP relaxed 17 defect structures with PBEsol, and then, with r²SCAN+rVV10, the best at each charge that the defect held. A relaxation stops, often at its first step in the second functional, once it is predicted to gain under 4 meV more in the first or 8 meV in the second, and that gain is counted. One that runs out of steps may have up to 50 meV left. The size correction (after Kumagai and Oba) uses a static permittivity of 9.4.", "Only the nearest neighbours are listed, so longer bonds may be left out.", "The remaining notes are on the crystal's structure and ground state.", "The gap in r²SCAN+rVV10 is typically 20 to 30% too narrow, by our tests."], "caution": "Some of these results are doubtful; see the notes after them.", "values": {"host_band_gap_eV": 1.76, "stable_charges": null, "transition_levels": [{"charges": "+2/0", "above_valence_band_eV": null, "below_conduction_band_eV": null}, {"charges": "0/-1", "above_valence_band_eV": 0.45, "below_conduction_band_eV": 1.31}]}, "structure": {"cell": {"a": 4.226, "c": 5.973}, "sites": [["Cd", "2g", 0, 0.5, 0.2621], ["Se", "1a", 0, 0, 0], ["S", "1c", 0.5, 0.5, 0.5]], "relaxed_in": "r²SCAN+rVV10", "starting_structure": "a calculated one from the Open Quantum Materials Database"}, "ground_state": {"method": "r²SCAN+rVV10", "program": "our DFT code", "energy_above_hull_meV_per_atom": 7, "magnetic_order": "none"}, "notes_on_the_results": {"notes": ["VASP then ran HSE06 on five of the defect's structures and on the perfect cell, with the atoms held. Those are the states that were stable in r²SCAN or might become so, and the hybrid hasn't tested any other charge. The valence-band top is the perfect cell's highest level, moved by r²SCAN's step from its k-point to the true top, and the gap of 1.8 eV is HSE06's by our DFT code.", "The study in r²SCAN has these doubts. The closed shell at a charge of +1 came out unstable beside a stable open one, from whose structure it wasn't started. So a lower form or spin of it may have been missed, and its energy and levels aren't settled. The hybrid ran only on its structures, so a level beside a charge of +1 isn't settled here either.", "As the Fermi level rises through the gap, the defect's charge seems to go from +2 to 0, then −1. (+2/0) isn't settled, and came out 0.40 eV above the valence-band top and 1.36 eV below the conduction-band bottom. It takes more than one electron at once, but there the charge +1 lies 0.08 eV higher, so near that a negative U isn't shown. (0/−1) lies 0.45 eV above the valence-band top and 1.31 eV below the conduction-band bottom.", "Counting from the valence-band top, the study from r²SCAN+rVV10's energies, in the same gap, has (+2/0) unsettled at 0.10 eV; (0/−1) at 0.48 eV. That study's energy at a charge of 0 isn't plain r²SCAN's, whose self-interaction tends to spread a carrier. The trapped hole's energy is taken from its orbital, as calculated in the same structure without that carrier. Not all of that study's levels are settled.", "At a charge of −1, it has 4 Cd at 2.17 Å, where S had 4 Cd at 2.55 Å. At a charge of 0, with one unpaired electron and 67% of the atoms' spin on one N, it has 4 Cd at 2.23 Å, where S had 4 Cd at 2.55 Å. At a charge of +2, with one unpaired electron and 68% of the atoms' spin on one N, it has 1 S at 1.67 Å and 3 Cd at 2.28 to 2.62 Å, where S had 4 Cd at 2.55 Å (of which 1 Cd is now 4.71 Å away), and lies 1.4 Å off the site, and one S atom has moved 1.4 Å towards the defect's site.", "With self-interaction taken out, the study in r²SCAN traps a hole 0.48 eV from the valence-band top, at a charge of 0. Methods can differ by half an eV or more on such a carrier, even on one structure."]}, "run_times": {"this_property": ["Our DFT code, r²SCAN single point, 2 runs (4 atoms): 4 s (96 k-points) and 8 s (392 k-points) on 4 vCPUs (AMD EPYC).", "Our DFT code, r²SCAN single point with band energies, 2 runs (4 atoms, 96 k-points): 6 s (bands at 3 k-points) and 7 s (bands at 78 k-points) on 4 vCPUs (AMD EPYC).", "Our DFT code, HSE06 single point with band energies (4 atoms, 245 k-points, bands at 1 k-point): 75 s on 16 vCPUs (Intel Xeon).", "Our DFT code, r²SCAN single point with band energies (4 atoms, 245 k-points, bands at 4 k-points): 10 s on 4 vCPUs (Intel Xeon).", "Our DFT code, r²SCAN DFPT Γ-point phonons, permittivity and Born charges with their ground state (4 atoms, 216 k-points, 1,000-point k-mesh for the density and further k-points of its own for the field's response): 3.3 min on 4 vCPUs (Intel Xeon).", "pydefect, finite-size charge corrections, 24 runs: 2 to 3 s each on 4 vCPUs, summing to 50 s.", "Its runs, timed or not, include those on the perfect crystal, and the semilocal search for the defect's structures."]}}